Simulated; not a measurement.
{"formula": "Rh", "space_group": "Fm-3m", "property": "the elastic constants, and the bulk, shear and Young's moduli", "method": {"name": "small strains, starting from the crystal as relaxed in rVV10", "program": "VASP 6.6.1", "run_in": "rVV10", "as_run": ["VASP strained the relaxed crystal, in rVV10."], "in_general": "The cell is strained slightly along each independent direction, its atoms are relaxed, and the elastic constants are read from the stresses, in the ground state's own method and magnetic order. The moduli are Hill's means for a dense polycrystal at 0 K. They say how a perfect crystal gives at first, and nothing of when it yields or breaks. Our DFT code, VASP or ABINIT gives the forces and stresses, and our own scripts fit the constants to them. Outside our DFT code they also relax the atoms, and they correct VASP's stress for its cutoff."}, "notes": ["VASP strained the relaxed crystal, in rVV10."], "values": {"bulk_modulus_in_GPa": 243, "shear_modulus_in_GPa": 142, "Young's_modulus_in_GPa": 357}, "structure": {"cell": {"a": 3.867}, "sites": [["Rh", "4a", 0, 0, 0]], "relaxed_in": "rVV10", "starting_structure": "a measured one from the Crystallography Open Database"}, "notes_on_the_results": {"notes": ["Elastic constants in GPa (atoms relaxed under strains of about 2%): C₁₁ = 384, C₁₂ = 172, C₄₄ = 173.", "A polycrystal, by Hill's mean: bulk modulus 243 GPa, shear modulus 142 GPa, Young's modulus 357 GPa, Poisson's ratio 0.25."]}, "run_times": {"this_calculation": ["The learned potential PET-OMat, finite-difference Hessian to precondition DFT's relaxation, 2 runs (1 atom): 1 s each on 4 vCPUs (Intel Xeon).", "VASP, rVV10 relaxation in a fixed cell for the elastic constants, 2 runs (1 atom, 30×30×30 k-mesh, 1 step): 77 s to 1.9 min each on 16 vCPUs.", "Together these used 51 vCPU-minutes."]}}